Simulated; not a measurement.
{"formula": "Ca2Au5Ga4", "space_group": "Fmmm", "property": "relaxed structure and formation energy", "method": {"name": "r²SCAN", "program": "our DFT code", "known_error": "On alloys and other crystals with few anions or none in our tests, it missed measured formation enthalpies by 0.05 eV per atom and volumes by 1.5% on average. Its competing phases and elements may have used any of our builds. Put on one zero, their energies agreed within 0.13 meV per atom in nine of ten, but about one magnetic run in fifty ended in another state."}, "notes": ["A learned potential took the relaxation's first steps, and DFT finished it. No distortion of lower symmetry was looked for, except any that an order of spins or orbitals brings, so the crystal may be unstable against one.", "The values with spin–orbit coupling rest on a further run, with no atom moved. All the others leave it out. In our tests on six compounds, our DFT code and VASP differed by 0.01 eV per atom on average in the coupling's effect on the formation energy.", "The hull is built from a list of measured and predicted phases of these elements, in the same method. Most of those were relaxed by a learned potential and then loosely by DFT, which in a few left the potential's cell as it was.", "In our tests the cohesive energies of 22 transition metals missed by 0.4 eV per atom on average, and a compound carries its elements' errors in proportion.", "The states at the Fermi level are averaged over about 0.1 eV.", "A label such as Au1 counts that element's sites, in the structure's order.", "The formation energy is relative to fcc Ca, fcc Au and α-Ga.", "Our list of phases has no other structure of this formula, so none was compared."], "structure": {"cell": {"a": 5.92, "b": 9.854, "c": 15.599}, "sites": [["Ca", "8i", 0, 0, 0.3613], ["Au", "4a", 0, 0, 0], ["Au", "8e", 0.25, 0.25, 0], ["Au", "8f", 0.25, 0.25, 0.25], ["Ga", "16m", 0, 0.1493, 0.1326]], "relaxed_in": "r²SCAN", "before_relaxation": {"source": "a calculated one from the Alexandria database", "space_group": "Fmmm", "cell": {"a": 6.045, "b": 9.864, "c": 15.836}, "sites": [["Ca", "8i", 0, 0, 0.3623], ["Au", "4a", 0, 0, 0], ["Au", "8e", 0.25, 0.25, 0], ["Au", "8f", 0.25, 0.25, 0.25], ["Ga", "16m", 0, 0.1511, 0.1329]]}}, "values": {"formation_energy_eV_per_atom": -0.468, "energy_above_hull_meV_per_atom": 106, "cohesive_energy_eV_per_atom": 3.43, "band_gap_eV": 0.0, "states_at_fermi_level_per_eV_per_atom": 0.34, "unenhanced_sommerfeld_coefficient_mJ_per_K2_per_mol_of_atoms": 0.8, "density_g_per_cm3": 9.81, "volume_Å3_per_atom": 20.68, "magnetic_order": "none", "formation_energy_with_spin_orbit_eV_per_atom": -0.484, "band_gap_with_spin_orbit_eV": 0.0, "states_at_fermi_level_with_spin_orbit_per_eV_per_atom": 0.34, "dimensions_of_bonding": 3, "is_polar": false, "nearest_neighbours_Å": {"Au–Ga": 2.54, "Ca–Ga": 3.31}, "neighbours": {"Ca": "8 Ga (4 at 3.31, 2 at 3.46 and 2 at 3.86 Å) and 10 Au (4 at 3.36, 4 at 3.60 and 2 at 3.67 Å)", "Au1": "4 Ga at 2.54 Å, 4 Au at 2.87 Å and 4 Ca at 3.67 Å [icosahedron]", "Au2": "4 Ga at 2.73 Å, 4 Au (2 at 2.87 and 2 at 2.96 Å) and 4 Ca at 3.60 Å", "Au3": "4 Ga at 2.56 Å, 2 Au at 2.96 Å and 4 Ca at 3.36 Å", "Ga": "5 Au (1 at 2.54, 2 at 2.56 and 2 at 2.73 Å), 1 Ga at 2.94 Å and 4 Ca (2 at 3.31, 1 at 3.46 and 1 at 3.86 Å) [2 more Ga at 3.56 Å]"}, "lowest_mixture_of_other_formulas": [{"formula": "CaAu2Ga2", "space_group": "P4/nmm", "share_of_atoms": 0.606, "formation_energy_eV_per_atom": -0.605, "structure_is_by_analogy": true}, {"formula": "CaAu3Ga", "space_group": "Pa-3", "share_of_atoms": 0.303, "formation_energy_eV_per_atom": -0.614, "structure_is_from": "the Materials Project"}, {"formula": "AuGa2", "space_group": "Fm-3m", "share_of_atoms": 0.091, "formation_energy_eV_per_atom": -0.225, "structure_is_from": "the Materials Project"}], "energy_above_that_mixture_meV_per_atom": 106}, "notes_on_the_results": {"notes": ["No lower state came from starting with parallel spins."]}, "run_times": {"relaxation_and_ground_state": ["The learned potential PET-MAD, first guess at the structure, which DFT may not use (11 atoms): 9 s on 4 vCPUs (AMD EPYC).", "Our DFT code, r²SCAN single point, 4 runs (11 atoms): from 16 s (48 k-points, spin-polarised) to 35 s (144 k-points, spin-polarised, light settings) on 4 vCPUs (Intel Xeon), summing to 1.7 min.", "Our DFT code, r²SCAN single point (11 atoms, 448 k-points): 12 s on 16 vCPUs (Intel Xeon).", "Our DFT code, r²SCAN relaxation, 2 runs (11 atoms): 25 s (192 k-points, 6 steps) and 28 s (448 k-points, 5 steps) on 16 vCPUs (Intel Xeon).", "Our DFT code, r²SCAN single point with band energies (11 atoms, 245 k-points, bands at 198 k-points): 33 s on 16 vCPUs (Intel Xeon).", "Our DFT code, r²SCAN single point with density of states (11 atoms, 5×5×5 k-mesh, 10×10×10 k-mesh for the density of states): 20 s on 16 vCPUs (Intel Xeon).", "Our DFT code, r²SCAN+SOC single point with density of states (11 atoms, 5×5×5 k-mesh, 10×10×10 k-mesh for the density of states): 69 s on 16 vCPUs (Intel Xeon).", "Together these used 57 vCPU-minutes."]}}